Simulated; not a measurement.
{"material": "amorphous Tb₀.₇B₀.₃O₁.₅ on GaN", "family": "amorphous insulators on GaN and silicon carbide", "design": {"channel": "GaN", "host": "Tb", "guest": "B", "share": 0.3, "nitrogen": 0}, "what": "one cell of amorphous Tb₀.₇B₀.₃O₁.₅", "formula": "Tb28B12O60", "method": "Quenched from the melt with the learned potential PET-MAD, which also gave the vibrations, and relaxed with its cell in r²SCAN (our DFT code). The gap with vibrations is from one snapshot, so its difference from the gap at rest is noisy. A gap is at Γ. It passes over one filled level for every 20 anions, and up to as many empty ones that are spread over fewer than ten atoms. The optical permittivity is from r²SCAN in VASP.", "check_against_measurements": {"summary": "Barriers for holes were compared with 18 photoemission values from three groups, mostly of simple oxides on GaN. A change of insulator within one group's values was 0.63 eV off, against 1.03 eV for predicting no change, but among the metal oxides alone it was hardly better than predicting no change. Barriers for electrons failed the same check (1.6 eV off, no better than no change), and oxynitrides, the interface's own dipole and the other properties are unchecked.", "properties": {"barrier for holes": {"bar": "missed, with an error in a change of 0.63 eV, where 0.5 was allowed and predicting no change gives 1.03", "least_change_taken_as_resolved": "0.65 eV"}}, "failed": {"barrier for electrons": "an error in a change of 1.63 eV, against a bar of 0.50 and 1.60 for predicting no change"}}, "known_limit": "Against 12 measured cases on GaN and SiC, ten of this method's conduction edges were within about 0.8 eV, as often high as low. MgO's was about 3 eV too low, and that of an oxide of Al and Ti 1.5 eV too high. So a change in the barrier for electrons between insulators was no better than predicting none. Where our DFT code holds a lanthanide's 4f shell in the core, it uses pslibrary's PAW files with an added f projector. That projector was set by agreement with VASP, so a repeat in VASP isn't wholly independent.", "caveats": ["The learned potential treated Tb as Y. DFT has Tb with its 4f shell in the core, so the edges leave out any 4f levels.", "By our own rule, a cell is partly crystallised if its cations' strongest Bragg peak is over half a perfect crystal's. Glassy ones have 0.15 to 0.4 of it, and some lie between.", "The hybrid's gaps of these glasses can miss those of real films by about 2 eV either way. Silica's is 9.9 eV against a measured 8.9 (Afanas'ev and Stesmans, 2000), and MgO's barriers on GaN are 2.3 eV for holes and 0.1 for electrons, against a measured 1.2 and 2.8 (Supardan and colleagues, 2019)."], "quench_ps": 13.8, "partly_crystallised": false, "density_g_cm3": 6.507, "optical_permittivity_zz": 3.399, "gap_ev": {"r2scan": 4.231, "hse06": 5.242, "dielectric_dependent_pbe0": 6.375, "dielectric_dependent_pbe0_with_vibrations": 6.029}, "cations": {"B": {"anions_around": 3.083, "median_bond_angstrom": 1.379}, "Tb": {"anions_around": 6.679, "median_bond_angstrom": 2.321}}, "largest_force_left_ev_angstrom": 0.374, "structure_from_learned_potential": {"lattice_angstrom": [[11.302, 0.0, 0.0], [0.0, 11.302, 0.0], [0.0, 0.0, 11.302]], "sites_fractional": [["O", 0.1957, 0.5755, 0.4475], ["Tb", 0.8249, 0.634, 0.4874], ["O", 0.8804, 0.7252, 0.7907], ["O", 0.2809, 0.6369, 0.8891], ["Tb", 0.6156, 0.2151, 0.0406], ["Tb", 0.456, 0.3072, 0.8261], ["O", 0.4476, 0.4192, 0.6736], ["Tb", 0.2362, 0.9738, 0.2427], ["O", 0.3251, 0.1156, 0.3429], ["O", 0.594, 0.2013, 0.2265], ["B", 0.0555, 0.9141, 0.8695], ["O", 0.9013, 0.2726, 0.247], ["Tb", 0.2475, 0.0974, 0.9354], ["O", 0.8989, 0.2694, 0.6594], ["O", 0.3685, 0.0578, 0.5405], ["B", 0.8722, 0.2677, 0.1274], ["B", 0.8916, 0.1622, 0.6056], ["Tb", 0.0177, 0.4258, 0.676], ["O", 0.4015, 0.7329, 0.0209], ["Tb", 0.3254, 0.4161, 0.5261], ["O", 0.0868, 0.851, 0.188], ["O", 0.8599, 0.7682, 0.0641], ["Tb", 0.7132, 0.3358, 0.2964], ["B", 0.1943, 0.2737, 0.7745], ["O", 0.0706, 0.6247, 0.0846], ["O", 0.2683, 0.2865, 0.8701], ["O", 0.5581, 0.3995, 0.9652], ["O", 0.4685, 0.3006, 0.4558], ["O", 0.6451, 0.7099, 0.5349], ["Tb", 0.62, 0.3209, 0.5831], ["Tb", 0.7989, 0.8854, 0.7407], ["O", 0.8819, 0.8249, 0.5549], ["B", 0.3959, 0.6712, 0.9158], ["O", 0.9642, 0.5808, 0.596], ["O", 0.1735, 0.8487, 0.5692], ["O", 0.7108, 0.4619, 0.4489], ["O", 0.3047, 0.6301, 0.68], ["O", 0.02, 0.9406, 0.7558], ["O", 0.9358, 0.4343, 0.8526], ["Tb", 0.5628, 0.5764, 0.0642], ["Tb", 0.1773, 0.0203, 0.6484], ["B", 0.4397, 0.8154, 0.2585], ["B", 0.7027, 0.9827, 0.9438], ["O", 0.9389, 0.1331, 0.4972], ["O", 0.4789, 0.9232, 0.2126], ["O", 0.6903, 0.1775, 0.457], ["Tb", 0.524, 0.6012, 0.6693], ["O", 0.8199, 0.9889, 0.9161], ["Tb", 0.9634, 0.702, 0.2241], ["Tb", 0.9562, 0.0037, 0.13], ["O", 0.3313, 0.8088, 0.3125], ["O", 0.1989, 0.3457, 0.6787], ["O", 0.1162, 0.1783, 0.7822], ["O", 0.3125, 0.9973, 0.7882], ["O", 0.7319, 0.2337, 0.878], ["O", 0.1859, 0.149, 0.4957], ["O", 0.7727, 0.6936, 0.3035], ["Tb", 0.1984, 0.7607, 0.047], ["B", 0.0918, 0.5194, 0.4194], ["O", 0.9243, 0.189, 0.0514], ["O", 0.8381, 0.9574, 0.2787], ["O", 0.0919, 0.0971, 0.2294], ["B", 0.7581, 0.7125, 0.0308], ["O", 0.4714, 0.8209, 0.5756], ["O", 0.6208, 0.9429, 0.8602], ["Tb", 0.6842, 0.8528, 0.2308], ["O", 0.4942, 0.6351, 0.8621], ["B", 0.2353, 0.6137, 0.7748], ["Tb", 0.479, 0.9332, 0.015], ["O", 0.0909, 0.8005, 0.8927], ["Tb", 0.7443, 0.4247, 0.8752], ["O", 0.7594, 0.5954, 0.9916], ["O", 0.5966, 0.4773, 0.2183], ["O", 0.535, 0.1859, 0.7023], ["Tb", 0.0323, 0.7474, 0.6621], ["O", 0.2862, 0.9494, 0.0599], ["O", 0.998, 0.5753, 0.3643], ["Tb", 0.5215, 0.1232, 0.3786], ["O", 0.0619, 0.0032, 0.9523], ["Tb", 0.0472, 0.2239, 0.368], ["O", 0.649, 0.7614, 0.0505], ["O", 0.7752, 0.3346, 0.0975], ["O", 0.4368, 0.5732, 0.4869], ["O", 0.0904, 0.3983, 0.4471], ["O", 0.6539, 0.9164, 0.6144], ["Tb", 0.49, 0.0034, 0.6935], ["Tb", 0.5838, 0.5905, 0.3689], ["Tb", 0.3093, 0.7309, 0.4992], ["B", 0.2952, 0.1117, 0.4603], ["O", 0.1181, 0.5869, 0.7738], ["B", 0.5939, 0.8327, 0.5321], ["O", 0.6146, 0.8961, 0.4139], ["O", 0.6717, 0.4748, 0.708], ["O", 0.4466, 0.1299, 0.9684], ["O", 0.6632, 0.0114, 0.0559], ["Tb", 0.9672, 0.6175, 0.9206], ["Tb", 0.9039, 0.1624, 0.8503], ["O", 0.8382, 0.0718, 0.6679], ["Tb", 0.7934, 0.9891, 0.4716], ["O", 0.511, 0.7193, 0.2429]]}, "structure_after_r2scan": {"lattice_angstrom": [[11.604, -0.116, 0.269], [-0.116, 10.262, 0.08], [0.269, 0.08, 11.88]], "sites_fractional": [["O", 0.1223, 0.6461, 0.3993], ["Tb", 0.7905, 0.6138, 0.512], ["O", 0.8551, 0.7058, 0.7951], ["O", 0.2815, 0.656, 0.8685], ["Tb", 0.6228, 0.2682, 0.0516], ["Tb", 0.4786, 0.2919, 0.8292], ["O", 0.4559, 0.4037, 0.6663], ["Tb", 0.2494, 0.9576, 0.2438], ["O", 0.3328, 0.0382, 0.3911], ["O", 0.6055, 0.1808, 0.2241], ["B", 0.048, 0.9161, 0.882], ["O", 0.9109, 0.2241, 0.2388], ["Tb", 0.2505, 0.12, 0.9652], ["O", 0.9894, 0.2109, 0.6681], ["O", 0.3477, 0.0927, 0.5841], ["B", 0.8875, 0.2565, 0.1269], ["B", 0.9129, 0.151, 0.6006], ["Tb", 0.0408, 0.4221, 0.6714], ["O", 0.4153, 0.7298, 0.9934], ["Tb", 0.3237, 0.3632, 0.5415], ["O", 0.0993, 0.8407, 0.1931], ["O", 0.872, 0.7626, 0.0924], ["Tb", 0.7338, 0.3052, 0.2972], ["B", 0.2069, 0.2973, 0.8126], ["O", 0.0776, 0.607, 0.0734], ["O", 0.2939, 0.3234, 0.8819], ["O", 0.5595, 0.4501, 0.9328], ["O", 0.4785, 0.3037, 0.4374], ["O", 0.6064, 0.6883, 0.4895], ["Tb", 0.6144, 0.3041, 0.575], ["Tb", 0.7673, 0.8861, 0.7407], ["O", 0.8619, 0.8229, 0.5737], ["B", 0.3941, 0.7089, 0.8814], ["O", 0.9554, 0.5709, 0.5857], ["O", 0.1601, 0.876, 0.594], ["O", 0.695, 0.4437, 0.4321], ["O", 0.2862, 0.6305, 0.6671], ["O", 0.0111, 0.9718, 0.7848], ["O", 0.9221, 0.4214, 0.8297], ["Tb", 0.5612, 0.5942, 0.0662], ["Tb", 0.1637, 0.0714, 0.6812], ["B", 0.4438, 0.7963, 0.2635], ["B", 0.6968, 0.0081, 0.9312], ["O", 0.9316, 0.1536, 0.485], ["O", 0.4742, 0.9214, 0.2239], ["O", 0.6829, 0.166, 0.4451], ["Tb", 0.4925, 0.6139, 0.6405], ["O", 0.8085, 0.0038, 0.8924], ["Tb", 0.9974, 0.6598, 0.2407], ["Tb", 0.9755, 0.01, 0.1567], ["O", 0.3352, 0.7719, 0.3084], ["O", 0.2133, 0.3213, 0.6985], ["O", 0.116, 0.2193, 0.8534], ["O", 0.2992, 0.0257, 0.809], ["O", 0.7192, 0.2743, 0.8724], ["O", 0.1933, 0.1697, 0.4878], ["O", 0.8215, 0.6677, 0.3279], ["Tb", 0.1893, 0.7729, 0.0241], ["B", 0.0968, 0.5153, 0.4088], ["O", 0.9414, 0.1883, 0.0434], ["O", 0.8448, 0.956, 0.2919], ["O", 0.1257, 0.1142, 0.2306], ["B", 0.7721, 0.7214, 0.0476], ["O", 0.45, 0.8281, 0.5437], ["O", 0.612, 0.9475, 0.8675], ["Tb", 0.7136, 0.8128, 0.2581], ["O", 0.4659, 0.7414, 0.7933], ["B", 0.2284, 0.6219, 0.7674], ["Tb", 0.4951, 0.9512, 0.033], ["O", 0.0682, 0.7841, 0.8818], ["Tb", 0.7369, 0.4835, 0.8296], ["O", 0.7608, 0.6032, 0.9934], ["O", 0.5893, 0.4452, 0.1909], ["O", 0.5473, 0.1579, 0.7019], ["Tb", 0.0097, 0.7563, 0.6683], ["O", 0.3018, 0.9507, 0.0683], ["O", 0.0281, 0.4598, 0.3275], ["Tb", 0.5231, 0.0917, 0.3656], ["O", 0.0817, 0.978, 0.9784], ["Tb", 0.06, 0.2454, 0.3626], ["O", 0.6683, 0.7824, 0.0737], ["O", 0.8001, 0.3402, 0.1116], ["O", 0.3873, 0.5575, 0.4799], ["O", 0.1403, 0.4261, 0.4842], ["O", 0.6317, 0.8806, 0.6116], ["Tb", 0.4637, 0.9702, 0.701], ["Tb", 0.5349, 0.5191, 0.3636], ["Tb", 0.2777, 0.7401, 0.4931], ["B", 0.2912, 0.0958, 0.4858], ["O", 0.1151, 0.5805, 0.7765], ["B", 0.5748, 0.8256, 0.5119], ["O", 0.6171, 0.9036, 0.4105], ["O", 0.6744, 0.5056, 0.6609], ["O", 0.4513, 0.1586, 0.9862], ["O", 0.6676, 0.0565, 0.0343], ["Tb", 0.9643, 0.6035, 0.9298], ["Tb", 0.9027, 0.1948, 0.8582], ["O", 0.8195, 0.0857, 0.6489], ["Tb", 0.7889, 0.9904, 0.4732], ["O", 0.5211, 0.6974, 0.2459]]}, "run_times": ["r²SCAN and HSE06 on the channel's crystal in our DFT code (4 atoms): 11 s on 16 vCPUs (Intel Xeon).", "melt, quench and vibrations of the glass with PET-MAD, 6 runs (100 atoms): 920 to 1,463 s each on 4 vCPUs (AMD EPYC, Intel Xeon).", "r²SCAN relaxation of the glass in our DFT code, 6 runs (100 atoms): 214 to 857 s each on 16 vCPUs (Intel Xeon).", "levels of the glass in our DFT code, once with HSE06 and twice with dielectric-dependent PBE0, 6 runs (100 atoms): 254 to 576 s each on 16 vCPUs (Intel Xeon).", "melt and quench of the insulator on the channel with PET-MAD, 10 runs (287 atoms): 824 to 1,952 s each on 16 vCPUs (AMD EPYC, Intel Xeon).", "r²SCAN relaxation of the stack in our DFT code, 10 runs (377 atoms): 427 to 1,241 s each on 16 vCPUs (Intel Xeon)."]}